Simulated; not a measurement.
{"formula": "BaCaSnCl6", "space_group": "P-31c", "property": "Bader charges", "method": {"name": "r²SCAN+rVV10, with Bader's analysis of the density", "program": "our DFT code", "known_error": "In our tests on over 100 crystals, our DFT code's and VASP's mean charges of an element differed by 0.01 e in the median, and by about 0.3 e at most, in perchlorates, where our DFT code's match a calculation with all the electrons."}, "notes": ["A Bader charge is not an oxidation state: in a salt it's usually smaller, and in an alloy it also counts how the atoms share the space.", "Our own script averages the atoms' charges, and gives any maximum of the density on a bond between two like atoms of a non-metal or metalloid to those atoms.", "The values leave out spin–orbit coupling.", "The remaining notes are on the crystal's structure and ground state.", "The gap of a halide in r²SCAN+rVV10 is typically 25 to 35% too narrow, by our tests.", "With spin–orbit coupling a gap in r²SCAN+rVV10 is usually too narrow, so it needn't be nearer the real one than the gap without."], "values": {"mean_charges_e": {"Ba": 1.65, "Ca": 1.6, "Sn": 1.36, "Cl": -0.77}, "mean_basin_volumes_Å3": {"Ba": 28.4, "Ca": 13.1, "Sn": 22.2, "Cl": 36.4}}, "structure": {"cell": {"a": 7.18, "c": 12.9}, "sites": [["Ba", "2b", 0, 0, 0], ["Ca", "2c", "1/3", "2/3", 0.25], ["Sn", "2d", "2/3", "1/3", 0.25], ["Cl", "12i", 0.0114, 0.3626, 0.1308]], "relaxed_in": "r²SCAN+rVV10", "starting_structure": "a calculated one from the Alexandria database"}, "ground_state": {"method": "r²SCAN+rVV10", "program": "our DFT code", "energy_above_hull_meV_per_atom": 72, "magnetic_order": "none"}, "notes_on_the_results": {"notes": ["The basins leave out 2% of the cell, where the density is under 0.001 electrons per bohr³."]}, "run_times": {"this_property": ["Our DFT code, r²SCAN+rVV10 single point with Bader charges (18 atoms, 75 k-points): 15 s on 16 vCPUs (Intel Xeon)."]}}